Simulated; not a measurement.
{"formula": "Ge2TeSe", "space_group": "Pmc2_1", "property": "surface energy and band edges", "of": {"face": "(1 1 0)", "termination": "Ge2TeSe, with Ge2TeSe at 0.28 Å beneath it as cut"}, "method": {"name": "r²SCAN+rVV10 on a slab, with HSE06 for the band edges that are marked so", "program": "dft", "known_error": "In our tests on ten faces, ionisation energies were on average 0.4 eV off in HSE06 and 0.8 in r²SCAN, and up to 1.1 and 1.7 too low (MgO), and seven faces' affinities 0.3 and 0.4 eV off on average, and up to 0.9 and 1.2; the surface energy is untested."}, "notes": ["The cut breaks 5.8 Ge–Te (2.89 to 3.01 Å) and 2.9 Ge–Se (2.66 Å) bonds per nm², besides 2.9 Ge–Se (3.24 Å) contacts, for the two new faces together.", "The slab is bare and stoichiometric. A learned potential (PET-OMat) chose its cut and starting positions, from which r²SCAN+rVV10 relaxed it, with its middle held. A reconstruction may have been missed.", "The values leave out spin–orbit coupling."], "caution": "Some of these results are doubtful; see the notes after them.", "structure": {"cell": {"a": 4.072, "b": 4.213, "c": 11.829}, "sites": [["Ge", "2a", 0, 0.0604, 0], ["Ge", "2b", 0.5, 0.4622, 0.2355], ["Te", "2a", 0, 0.0589, 0.7636], ["Se", "2b", 0.5, 0.4644, 0.0196]], "relaxed_in": "r²SCAN+rVV10", "starting_structure": "a calculated one from the Alexandria database", "slab": {"atoms": 48, "thickness_A": 17.6, "surface_cell": {"a": 5.86, "b": 11.83, "gamma": 90.0}}}, "values": {"surface_energy_J_per_m2": 0.3, "ionisation_energy_eV": 4.39, "electron_affinity_eV": 4.07, "ionisation_energy_hse06_eV": 4.39, "electron_affinity_hse06_eV": 3.92, "gap_at_face_eV": 0.32, "tensile_surface_stress_averaged_over_directions_N_per_m": -0.1, "outer_atoms_move_out_from_slab_middle_A": {"Ge": {"least": -0.46, "greatest": -0.16}, "Se": -0.27, "Te": -0.02}}, "ground_state": {"method": "r²SCAN+rVV10", "program": "dft", "energy_above_hull_meV_per_atom": 66, "magnetic_order": "none"}, "notes_on_the_results": {"notes": ["The surface stress isn't converged with thickness: a thinner slab gives -0.4 N/m.", "The final run, on a finer mesh than the relaxation's, leaves forces of up to 0.14 eV/Å, so the moves are rough.", "The remaining notes are on the crystal's structure and ground state.", "In r²SCAN+rVV10, a gap as narrow as this crystal's is often half the real one, or less."]}, "run_times": {"this_property": ["The learned potential PET-OMat, first guess at the structure, which DFT may not use (8 atoms): 8 s on 4 vCPUs (AMD EPYC).", "The learned potential PET-OMat, screening and relaxations of candidate slabs, 5 runs (at most 128 atoms): from 23 s (1 face) to 3.5 min (13 faces) on 16 vCPUs (AMD EPYC), summing to 6.6 min.", "r²SCAN+rVV10 relaxation in a fixed cell, 8 runs (cell with vacuum): from 30 s (24 atoms, 12 k-points, 6 steps) to 1.8 min (40 atoms, 12 k-points, 9 steps) on 16 vCPUs (AMD EPYC), summing to 7.3 min.", "r²SCAN+rVV10 single point, 20 runs: from 11 s (16 atoms, 49 k-points, cell with vacuum) to 3.4 min (80 atoms, 35 k-points, cell with vacuum) on 16 vCPUs (AMD EPYC), summing to 14 min.", "r²SCAN+rVV10 single point, 8 runs: from 13 s (8 atoms, 147 k-points) to 39 s (24 atoms, 8 k-points, cell with vacuum) on 4 vCPUs (AMD EPYC), summing to 3.0 min.", "r²SCAN+rVV10 single point with band energies, 4 runs (cell with vacuum): from 74 s (40 atoms, 21 k-points, bands at 21 k-points) to 91 s (48 atoms, 15 k-points, bands at 18 k-points) on 16 vCPUs (AMD EPYC), summing to 5.6 min.", "r²SCAN+rVV10 single point with band energies (8 atoms, 96 k-points, bands at 1 k-point): 10 s on 4 vCPUs (AMD EPYC).", "HSE06 single point with band energies (8 atoms, 96 k-points, bands at 9 k-points): 48 s on 16 vCPUs (AMD EPYC).", "HSE06 single point, 4 runs (cell with vacuum): from 58 s (24 atoms, 8 k-points) to 2.0 min (32 atoms, 6 k-points) on 16 vCPUs (AMD EPYC), summing to 6.1 min.", "Together these used 11 vCPU-hours.", "These runs were for 7 cuts of its faces together."]}}